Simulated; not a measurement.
{"formula": "CuHgSI", "space_group": "Pna2_1", "property": "piezoelectric response", "method": {"name": "r²SCAN+rVV10, from the Berry phases and stresses of strained cells, the Born charges and the vibrations at Γ, at 0 K, with the response to a field in r²SCAN", "program": "dft", "known_error": "In our tests of r²SCAN on three crystals like wurtzite, d₃₃ was 2 to 20% from the measured one, and a soft crystal's coefficients, or those whose electrons' and atoms' parts largely cancel, can be much further off."}, "notes": ["The coefficients are the independent ones of one domain, in Voigt's notation, with x along a and y in the plane of a and b. e is for a held strain, and d for a free crystal. Both change sign in the inverted crystal.", "The values leave out spin–orbit coupling.", "The remaining notes are on the crystal's structure and ground state.", "r²SCAN binds monovalent Cu in halides too weakly against divalent Cu and the metal, by 0.3 to 0.5 eV for each Cu atom in our tests against measurement. So it makes the real CuCl, CuBr and CuI unstable, and halides with less Cu too stable.", "r²SCAN+rVV10 puts Cu's and Ag's filled d levels too high, so such a compound's gap is typically 0.6 to 1.1 eV too narrow, and can close."], "structure": {"cell": {"a": 7.086, "b": 8.372, "c": 6.96}, "sites": [["Cu", "4a", 0.0757, 0.1402, 0], ["Hg", "4a", 0.0266, 0.5386, 0.1155], ["S", "4a", 0.1187, 0.6598, 0.4136], ["I", "4a", 0.086, 0.1259, 0.3849]], "relaxed_in": "r²SCAN+rVV10", "starting_structure": "a measured one from the Crystallography Open Database"}, "values": {"largest_longitudinal_e_C_per_m2": 0.33, "largest_longitudinal_d_pC_per_N": 10.5, "largest_shear_d_pC_per_N": 20.2, "size_of_hydrostatic_d_pC_per_N": 3.9, "largest_longitudinal_g_mV_m_per_N": 81.6, "largest_thickness_coupling_k2_percent": 1.4, "largest_shear_thickness_coupling_k2_percent": 4.2, "largest_clamped_film_e31f_C_per_m2": 0.25, "largest_harvesting_figure_GPa": 0.52, "e_C_per_m2": {"e15": 0.19, "e24": 0.23, "e31": -0.03, "e32": 0.2, "e33": 0.27}, "d_pC_per_N": {"d15": 16.3, "d24": 20.2, "d31": -4.7, "d32": 5.0, "d33": 3.7}, "elastic_constants_GPa": {"C11": 63.3, "C12": 35.0, "C13": 27.3, "C22": 53.2, "C23": 28.5, "C33": 69.0, "C44": 11.2, "C55": 11.5, "C66": 13.1}}, "ground_state": {"method": "r²SCAN+rVV10", "program": "dft", "energy_above_hull_meV_per_atom": 19, "magnetic_order": "none"}, "notes_on_the_results": {"notes": ["The longitudinal e is largest in size along (x, y, z) = (0.00, 0.66, 0.75), at +0.33 C/m². Of that, +0.15 comes from the electrons with the atoms held, and +0.18 from the atoms' shifts, to which the vibration at 77 cm⁻¹ (71% I, 14% Cu and 14% Hg, by kinetic energy) gives +0.27.", "A plate's most nearly longitudinal thickness vibration has a coupling k² of up to 1.4%, with the plate's normal along (x, y, z) = (0.00, 0.77, 0.64). Along it, the static permittivity with the cell held is 14.5, and the stiffness against stretching is 55 GPa. A shear thickness vibration's k² is up to 4.2%, with the normal along b. Its motion is along (x, y, z) = (0.00, 0.00, 1.00), with an e of 0.23 C/m² in size and a stiffness at zero field of 11.2 GPa. The static permittivity along that normal is 11.8.", "In a film that its substrate holds in the plane, the transverse coefficient e₃₁,f, which is the charge on its faces for a stretch in the plane, is up to 0.25 C/m² in size, with the film's normal along (x, y, z) = (0.00, 0.89, 0.46). With that normal, e₃₁,f is −0.25 C/m² for a stretch along (x, y, z) = (0.00, −0.46, 0.89), against −0.15 for one across that. Of the −0.25, −0.54 comes from the electrons with the atoms held, and +0.29 from the atoms' shifts, to which the vibration at 280 cm⁻¹ (93% S, by kinetic energy) gives +0.22. The harvesting figure e₃₁,f²/ε is up to 0.52 GPa, with the normal along (x, y, z) = (0.00, 0.90, 0.44), where the film's relative permittivity is 13.3.", "In size, the largest longitudinal d is 10.5 pC/N, along (x, y, z) = (0.00, 0.78, 0.63). The largest voltage coefficient g of a plate with electrodes on its faces, which is d over the free crystal's permittivity, both along its normal, is 81.6 mV m/N, along (x, y, z) = (0.00, 0.83, 0.56). The largest shear coefficient of any cut is 20.2 pC/N in size, with the field along b, and the shear in a plane that contains the field. The hydrostatic coefficient, which is the polarisation that an equal pressure on all sides gives, is 3.9 pC/N in size. For a field along the polar axis, in whichever sense gives the larger result, the least of the three principal strain coefficients is −4.7 pC/N."]}, "run_times": {"this_property": ["r²SCAN+rVV10 finite-difference Γ-point phonons with their ground state (16 atoms, 72 k-points): 2.5 min on 16 vCPUs (AMD EPYC).", "r²SCAN DFPT permittivity and Born charges with their ground state (16 atoms, 72 k-points, further k-points of its own for the field's response): 4.4 min on 16 vCPUs (Intel Xeon).", "r²SCAN+rVV10 single point with Berry-phase polarisation, 7 runs (16 atoms, 294 k-points): 22 to 77 s each on 16 vCPUs, summing to 6.2 min.", "Together these used 3.5 vCPU-hours."]}}